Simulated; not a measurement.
{"formula": "K2V3O8", "space_group": "P4bm", "property": "band gap", "method": {"name": "HSE06, without phonons or spin–orbit coupling", "program": "dft", "known_error": "In our tests on seven magnetic oxides of Ti or V, HSE06's gap was 0.9 to 2.2 eV wider than the measured one."}, "notes": ["Excitations within a partly filled d shell can absorb light far below this gap.", "The remaining notes are on the crystal's structure and ground state.", "r²SCAN+U can choose the wrong magnetic order, or give one to a crystal that really has none.", "A U can give moments to a compound with one d electron that really has none, as it does the metal SrVO₃, and VO₂, whose ions really pair."], "caution": "The crystal's structure or ground state is in some doubt; see the notes after the results.", "values": {"band_gap_eV": 2.98, "gap_type": "direct", "valence_top_at": "Γ", "conduction_bottom_at": "Γ", "least_direct_gap_eV": 2.98, "sizes_of_the_largest_moments_within_atomic_spheres_μB": {"V": 0.68}}, "measured": ["Measured: optical gap 0.5 eV (in the basal plane, ab-plane reflectance with Kramers-Kronig analysis).", "Measured: ordered moment 0.72 μB (single crystal, for V, 1.6 K, single-crystal neutron diffraction)."], "structure": {"cell": {"a": 8.872, "c": 5.282}, "sites": [["K", "4c", 0.1691, 0.6691, 0], ["V", "2a", 0, 0, 0.461], ["V", "4c", 0.3659, 0.8659, 0.4685], ["O", "2a", 0, 0, 0.7639], ["O", "2b", 0.5, 0, 0.3465], ["O", "4c", 0.3693, 0.8693, 0.7777], ["O", "8d", 0.0866, 0.1921, 0.3533]], "relaxed_in": "r²SCAN+U (U = 1 eV on V)", "starting_structure": "a calculated one from the Materials Project"}, "ground_state": {"method": "r²SCAN+U", "program": "dft", "energy_above_hull_meV_per_atom": 0, "band_gap_eV": 1.68, "magnetic_order": "ferromagnetic", "kind_of_order_is_decided_in_this_method": false}, "notes_on_the_results": {"notes": ["Both edges belong to the majority spin.", "The remaining notes are on the crystal's structure and ground state.", "The magnetic order is undecided, since the lowest states are too close to rank with confidence."]}, "run_times": {"this_property": ["HSE06 single point with band energies (26 atoms, 16 k-points, bands at 2 k-points, spin-polarised): 50 s on 16 vCPUs (AMD EPYC)."]}}